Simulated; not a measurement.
{"formula": "ZnGa2Se4", "space_group": "I-4", "property": "point defect", "of": {"defect": "Se vacancy"}, "method": {"name": "DD-RSH-CAM supercell at one k-point, with the atoms held where r²SCAN left them after a search in PBEsol, and corrected for its size", "program": "VASP 6.6.1, with our DFT code for the band gap and the permittivities, and pydefect 0.10.1 for the correction", "known_error": "Seven anion vacancies' levels were 0.2 eV from measured ones on average."}, "notes": ["Charges from +2 to −2 were calculated, in a supercell of 56 atoms whose images lie 11.1 Å apart. There, at one mean-value k-point, away from Γ, VASP relaxed 14 defect structures with PBEsol, and then, with r²SCAN, the best at each charge that the defect held. A relaxation stops, often at its first step in the second functional, once it is predicted to gain under 4 meV more in the first or 8 meV in the second, and that gain is counted. One that runs out of steps may have up to 50 meV left. The size correction (after Kumagai and Oba) uses a static permittivity of 9.6 to 10.1 by axis.", "Only the nearest neighbours are listed, so longer bonds may be left out.", "The remaining notes are on the crystal's structure and ground state.", "The gap in r²SCAN is typically 20 to 30% too narrow, by our tests."], "values": {"host_band_gap_eV": 2.99, "stable_charges": [2, 0, -2], "transition_levels": [{"charges": "+2/0", "above_valence_band_eV": 1.22, "below_conduction_band_eV": 1.77}, {"charges": "0/-2", "above_valence_band_eV": 2.51, "below_conduction_band_eV": 0.48}]}, "structure": {"cell": {"a": 5.569, "c": 10.929}, "sites": [["Zn", "2a", 0, 0, 0], ["Ga", "2b", 0, 0, 0.5], ["Ga", "2c", 0, 0.5, 0.25], ["Se", "8g", 0.2362, 0.257, 0.6322]], "relaxed_in": "r²SCAN", "starting_structure": "a calculated one from the Materials Project"}, "ground_state": {"method": "r²SCAN", "program": "our DFT code", "energy_above_hull_meV_per_atom": 0, "magnetic_order": "none"}, "notes_on_the_results": {"notes": ["VASP then ran DD-RSH-CAM on five of the defect's structures and on the perfect cell, with the atoms held. Those are the states that were stable in r²SCAN or might become so, and the hybrid hasn't tested any other charge. The valence-band top is the perfect cell's highest level, moved by r²SCAN's step from its k-point to the true top, and the gap of 3.0 eV is DD-RSH-CAM's by our DFT code. DD-RSH-CAM's share of exact exchange falls from 100% at short range to 15% at long range, which is the inverse of the crystal's electronic permittivity, and is half way between at 0.4 Å.", "As the Fermi level rises through the gap, the defect's charge goes from +2 to 0, then −2. (+2/0) lies 1.22 eV above the valence-band top and 1.77 eV below the conduction-band bottom. It takes more than one electron at once (negative U), and there the charge +1 lies 0.42 eV higher. (0/−2) lies 2.51 eV above the valence-band top and 0.48 eV below the conduction-band bottom. It takes more than one electron at once (negative U), and there the charge −1 lies 0.26 eV higher.", "Counting from the valence-band top, the study from r²SCAN's energies, in HSE06's gap of 2.5 eV, has (+2/0) at 0.85 eV; (0/−2) at 2.06 eV. That puts (+2/0) 1.67 eV and (0/−2) 0.46 eV below HSE06's conduction-band bottom.", "At a charge of +2, its 2 nearest Ga (at first 2.42 Å away) move about 0.65 Å outwards, and its nearest Zn (at first 2.47 Å away) moves about 0.65 Å outwards. At a charge of 0, its 2 nearest Ga (at first 2.42 Å away) move about 0.45 Å inwards, and its nearest Zn (at first 2.47 Å away) moves about 0.6 Å outwards. At a charge of −2, one Zn atom nearby moves 1.3 Å towards the site, and then has 2 Ga at 2.46 to 2.53 Å and 2 Se at 2.70 to 2.75 Å."]}, "run_times": {"this_property": ["Our DFT code, r²SCAN DFPT permittivity and Born charges with their ground state (7 atoms, 5×5×5 k-mesh, further k-points of its own for the field's response): 19 s on 16 vCPUs (AMD EPYC).", "Our DFT code, RPA@r²SCAN dielectric matrix at one q-point with its ground state (7 atoms, 4 k-points, 707 empty bands, 150 eV screening cutoff): 15 s on 16 vCPUs (AMD EPYC).", "Our DFT code, DD-RSH-CAM single point (7 atoms, 4×4×4 k-mesh): 31 s on 16 vCPUs (AMD EPYC).", "Our DFT code, DD-RSH-CAM's screened stand-in single point with band energies (7 atoms, 4×4×4 k-mesh, bands at 2 k-points): 49 s on 16 vCPUs (AMD EPYC).", "Our DFT code, r²SCAN single point (7 atoms, 4×4×4 k-mesh): 7 s on 4 vCPUs (AMD EPYC).", "Our DFT code, HSE06 single point with band energies (7 atoms, 4×4×4 k-mesh, bands at 2 k-points): 37 s on 16 vCPUs (AMD EPYC).", "Our DFT code, r²SCAN single point with band energies (7 atoms, 128 k-points, bands at 4 k-points): 13 s on 4 vCPUs (AMD EPYC).", "Our DFT code, r²SCAN DFPT Γ-point phonons, permittivity and Born charges with their ground state (7 atoms, 5×5×5 k-mesh, further k-points of its own for the field's response): 41 s on 16 vCPUs (AMD EPYC).", "pydefect, finite-size charge corrections, 18 runs: 2 to 3 s each on 4 vCPUs, summing to 38 s.", "Its runs, timed or not, include those on the perfect crystal, and the semilocal search for the defect's structures."]}}